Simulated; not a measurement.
{"formula": "Cs2Pd(SeO3)2", "space_group": "C2/m", "property": "electric field gradients and quadrupole couplings", "method": {"name": "r²SCAN", "program": "dft", "known_error": "In our tests on 74 crystals, 83 quadrupole couplings of various elements lay typically 10% from the measured ones, and within 25% four times in five, though small ones can be far off."}, "notes": ["The gradients are for atoms at rest. Vzz is the tensor's principal value of largest size. A coupling is the size of eQVzz/h, for the isotope's tabulated quadrupole moment Q (Stone, IAEA, INDC(NDS)-0833, 2021). A site's number counts its element's sites in the structure's order.", "The remaining notes are on the crystal's structure and ground state.", "In our tests on compounds of Rh, Ir, Pd, Pt or Au with oxygen or a halogen, the gap in r²SCAN was typically 30 to 50% narrower than HSE06's, which may itself be too wide."], "structure": {"cell": {"a": 13.66, "b": 5.375, "c": 7.608, "beta": 121.32}, "sites": [["Cs", "4i", 0.1994, 0, 0.7244], ["Pd", "2a", 0, 0, 0], ["Se", "4i", 0.471, 0, 0.7006], ["O", "4i", 0.3872, 0, 0.1527], ["O", "8j", 0.0804, 0.2487, 0.231]], "relaxed_in": "r²SCAN", "starting_structure": "a calculated one from the Alexandria database"}, "values": {"sites": {"Cs": {"Vzz_1e21_V_per_m2": -2.03, "asymmetry": 0.67, "isotope": "133Cs", "quadrupole_coupling_size_MHz": 0.169, "highest_NQR_line_MHz": 0.034}, "Pd": {"Vzz_1e21_V_per_m2": null}, "Se": {"Vzz_1e21_V_per_m2": -33.8, "asymmetry": 0.08}, "O1": {"Vzz_1e21_V_per_m2": 14.1, "asymmetry": 0.14, "Vzz_axis": "towards a neighbouring Se", "isotope": "17O", "quadrupole_coupling_size_MHz": 8.73, "highest_NQR_line_MHz": 2.61}, "O2": {"Vzz_1e21_V_per_m2": 14.0, "asymmetry": 0.51, "Vzz_axis": "towards a neighbouring Se", "isotope": "17O", "quadrupole_coupling_size_MHz": 8.67, "highest_NQR_line_MHz": 2.49}}}, "ground_state": {"method": "r²SCAN", "program": "dft", "energy_above_hull_meV_per_atom": 52, "magnetic_order": "none"}, "notes_on_the_results": {"notes": ["In 10²¹ V/m², Vzz comes out as −15.1 (asymmetry 0.08) at Pd. That isn't given as a value, since it's what is left of large parts that cancel, on which our codes have disagreed.", "By Löwdin's projections, O1's p orbital along the axis of Vzz holds 1.38 electrons, and the two across it 1.77 each on average; O2's p orbital along the axis of Vzz holds 1.39 electrons, and the two across it 1.77 each on average. These counts move charge from anions to cations, so they compare only between sites with like neighbours, and to about 0.03 electron. In our tests such counts followed large changes of a gradient, but not always those of about 10%."]}, "run_times": {"this_property": ["r²SCAN single point with electric field gradients (11 atoms, 192 k-points): 33 s on 4 vCPUs (Intel Xeon).", "r²SCAN single point (11 atoms, 192 k-points): 33 s on 4 vCPUs (Intel Xeon).", "Together these used 4.4 vCPU-minutes."]}}